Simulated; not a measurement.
{"formula": "RbMoF6", "space_group": "Immm", "property": "magnetic ground state among collinear orders", "method": {"name": "r²SCAN+U (U = 2.7 eV on Mo)", "program": "dft", "known_error": "On oxides and halides with a U in our tests, it told rightly whether a magnet has a net moment or is an antiferromagnet in 158 of 184, missed measured ordered moments by 0.3 μB on average, and gave an order to 10 of 11 that really have none. Its competing phases and elements may have used any of our builds. Put on one zero, their energies agreed within 0.13 meV per atom in nine of ten, but about one magnetic run in fifty ended in another state."}, "notes": ["The moments are spins alone, and a site's is that within a sphere whose radius is about 0.4 of its atom's shortest bond. That holds only a third to three quarters of a 4d or 5d ion's spin.", "A label such as F1 counts that element's sites, in the structure's order.", "The gap in r²SCAN+U may be too narrow, but a U on Mo or W can also open a gap in a crystal that is really a metal.", "A U can give moments to a compound with one d electron that really has none, as it does the metal SrVO₃, and VO₂, whose ions really pair.", "With a U, an order of the d orbitals can distort a crystal far more than it really does."], "caution": "Some of these results are doubtful; see the notes after them.", "structure": {"cell": {"a": 6.537, "b": 6.775, "c": 9.372}, "sites": [["Rb", "2a", 0, 0, 0], ["Mo", "2c", 0.5, 0.5, 0], ["F", "4i", 0, 0, 0.2964], ["F", "8n", 0.3016, 0.299, 0]], "relaxed_in": "r²SCAN+U (U = 2.7 eV on Mo)", "starting_structure": "a guess, made by putting other elements into another crystal's structure, and relaxing or resizing it with learned potentials"}, "values": {"magnetic_order": "ferromagnetic", "kind_of_order_is_decided_in_this_method": false, "net_moment_μB_per_formula_unit": 1.0, "magnetisation_T": 0.056, "site_moments_μB": {"Mo": 0.53, "F1": 0.03}}, "ground_state": {"method": "r²SCAN+U", "program": "dft", "energy_above_hull_meV_per_atom": 33}, "notes_on_the_results": {"notes": ["The lowest orders that were compared lie within 1 meV per magnetic atom of each other, so in this method the crystal would order only below about 10 K, if at all, unless other pairs of spins couple more strongly.", "The crystal's relaxation began in space group Fm-3m with 8 atoms in the primitive cell, and didn't keep that symmetry.", "The crystal lies 33 meV per atom above another structure of this formula, one built by analogy with a form of RbCrF₆, in space group P-1.", "The magnetic order is undecided, since the lowest states are too close to rank with confidence. One of them has opposed spins and no net moment, and the values are for another.", "This is the lowest state found from six collinear starts. With the full k-points, and relaxed only where that promised a gain, the best other state, in which the share of Mo–Mo pairs that are opposed is none at 6.54 Å, all at 6.64 Å and none at 6.77 Å, lies within 0.1 meV per Mo of it.", "The electrons with a U may settle in several states, and this is the lowest that a search found in this cell. The orbitals with a U have less symmetry than the starting structure, and the atoms were free to follow. A run that starts from free atoms' orbitals, with high parallel spins, ends instead in a metal. That lies 69 meV per atom above the lowest state that a search of the orbitals finds, with both on a starting guess that a learned potential had relaxed and DFT hadn't."]}}